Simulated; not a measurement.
{"material": "amorphous Al₂O₃", "defect": "interstitial Li", "method": "These results are calculated by density functional theory, in the hybrid HSE06 unless a key names another functional. The film is modelled by 6 periodic cells, with no surface, which were chosen from 8 for a low energy and a wide gap. First the learned potential PET-MAD-S 1.6 quenched them from the melt at about 60 K/ps, with springs to keep hot anions from pairing. r²SCAN then aged each by keeping whichever of over 100 local disturbances lowered it, and r²SCAN+rVV10 relaxed it to zero stress. Plain r²SCAN then relaxed its atoms once more. Each site is a random hollow of a cell. The film only relaxes about the defect, and isn't melted or annealed with it, so an impurity that was there during growth may be bonded otherwise. The search can move the defect by a bond or more, and to another place at each charge. Our plane-wave PAW DFT code relaxed each charge at fixed volume and spin, first in r²SCAN (500 eV) from distorted starts and from the neighbouring charges' structures, and then in HSE06 (450 eV) from the best of those, at the k-point (¼, ¼, ¼), with Γ too for the band edges. Spin–orbit coupling and zero-point motion are left out. Charged cells have Kumagai and Oba's correction, and vertical levels that of Gake et al., both in our own code, with the film's dielectric constants from perturbation theory in r²SCAN, at Γ in one to three of its cells.", "known_error": "In our tests, mostly on vacancies, H and main-group guests in oxides and nitrides, a site's thermodynamic level in HSE06 moved by 0.05 eV in VASP at the same structures (root mean square), by 0.2 in a cell four times as large, and by 0.2 with 60% more starts, which moved a mean of six sites by 0.1. Most hardly moved, and a few by 1 eV or more. Those starts moved HSE06's vertical levels by 0.4 eV, and formation energies in both HSE06 and r²SCAN by 0.2, apart from two sites in Si₃N₄. Where we compared them, HSE06's gaps of such cells lay from about 1.5 eV under measured ones (SiO₂ and AlN) to about 1 over (Nb₂O₅), so whether a level near an edge is in a real film's gap isn't settled.", "check_against_measurements": "In HSE06, eleven vertical levels in amorphous oxides were 0.9 eV from measured absorption, photoemission and detrapping energies (root mean square), which misses our bar of 0.6, though an absorption also has the attraction that these leave out. The error in a change was 1.2 eV, against 2.1 for predicting none. HSE06's thermodynamic levels in two silicate glasses failed against redox potentials in melts: under 80% of pairs were in order, and changes were worse than predicting none. A melt compensates each charge and these cells don't, and the errors follow the defect's charge, by about 1 eV for each unit.", "definitions": "A level is the Fermi level at which two relaxed charges are equal in energy, whatever barrier lies between them. A vertical level keeps the atoms of its first charge, and has no attraction between electron and hole. Each method's edges are its own highest filled and lowest empty levels of the same cell with nothing added. They can be tail states, and they and the film's own traps can lie on the miscoordinated atoms that a fast quench leaves. U is the level at which a charge gains an electron less that at which it loses one. It is given only at sites where every carrier is on or beside the defect, and the spin on the Li changes in both steps with no bond between anions made or broken, so its mean needn't be the difference of the mean levels. A carrier counts as spread if under about half of it lies in a sphere of 15 atoms' volume. So small a cell can't hold a shallow, hydrogen-like state. A state with no unpaired electron is spin-restricted. Each method has its own state of each charge, which is the lowest that it found, except that one with a spread carrier has to be 0.7 eV lower to count, and one with a carrier trapped elsewhere 0.5 eV. Charges that weren't tried can be lower, as the film itself can trap further carriers. A bond is any contact within 0.45 Å of the covalent radii's sum that no third atom bridges at over 80°. Formation energies have the Fermi level at the method's own valence edge, and exchange atoms with bcc Li. They leave out what the glass itself gained, where undoing the defect shows a gain. If the Li held all the change, its formal valence would be the charge. An atom's spin or share is that in its Voronoi cell.", "charges_tried": ["+1", "0"], "site": "3 of 6", "place_angstrom": [5.95, 1.77, 5.3], "the_host_cells_atoms_by_number_of_bonds_in_r2scan": {"Al": {"4": 24, "5": 19, "6": 1}, "O": {"2": 4, "3": 59, "4": 3}}, "structure_before_relaxing_made_from_the_r2scan_host": {"lattice_angstrom": [[10.36, -0.039, 0.271], [-0.034, 10.699, -0.003], [0.277, 0.0, 10.578]], "positions_angstrom": {"Al1": [6.64, 3.49, 2.89], "Al2": [4.87, 0.6, 7.61], "Al3": [2.27, 4.06, 1.76], "Al4": [3.29, 3.56, 9.6], "Al5": [0.26, 8.84, 6.88], "Al6": [3.86, 2.22, 3.16], "Al7": [3.17, 7.87, 3.93], "Al8": [5.97, -0.2, 2.23], "Al9": [10.06, 8.43, 10.14], "Al10": [8.07, 2.17, 9.55], "Al11": [4.71, -0.04, 4.65], "Al12": [8.14, 10.13, 8.16], "Al13": [0.46, 6.26, 5.13], "Al14": [3.46, 5.35, 4.43], "Al15": [5.37, 5.02, 0.51], "Al16": [1.55, 4.8, 7.58], "Al17": [7.13, 4.72, 5.48], "Al18": [10.1, 0.79, 10.67], "Al19": [1.89, 7.46, 0.78], "Al20": [8.29, 7.27, 4.02], "Al21": [7.85, 9.95, 4.78], "Al22": [5.95, 6.98, 3.01], "Al23": [2.87, 0.37, 9.79], "Al24": [0.23, 5.87, 2.11], "Al25": [1.54, 1.74, 7.71], "Al26": [4.91, 2.13, 0.48], "Al27": [2.73, 7.64, 8.69], "Al28": [7.89, 6.03, 0.9], "Al29": [6.01, 8.45, 6.64], "Al30": [8.56, 1.35, 2.71], "Al31": [9.77, 3.57, 4.16], "Al32": [2.48, 9.98, 6.29], "Al33": [5.62, 10.11, 9.77], "Al34": [0.95, 1.42, 2.79], "Al35": [4.57, 7.96, 0.97], "Al36": [2.71, 10.08, 2.18], "Al37": [9.54, 3.67, 7.27], "Al38": [4.51, 5.61, 7.4], "Al39": [10.14, 9.27, 2.44], "Al40": [4.81, 3.06, 5.75], "Al41": [7.15, 7.49, 9.43], "Al42": [9.93, 0.85, 5.75], "Al43": [10.46, 4.06, 10.46], "Al44": [6.22, 3.58, 8.28], "O45": [9.73, 6.1, 3.99], "O46": [8.01, 3.18, 8.09], "O47": [0.76, 10.31, 5.93], "O48": [9.71, 9.16, 8.56], "O49": [5.12, 10.07, 6.33], "O50": [7.03, 6.0, 4.34], "O51": [5.39, 2.39, 2.24], "O52": [5.5, 8.72, 2.36], "O53": [8.98, 8.91, 3.73], "O54": [2.1, 6.56, 4.51], "O55": [1.24, 0.91, 9.28], "O56": [1.8, 3.81, 10.6], "O57": [6.08, 3.57, 4.6], "O58": [1.96, 5.85, 1.54], "O59": [8.75, 4.0, 5.64], "O60": [3.99, 3.88, 0.65], "O61": [2.33, 10.07, 0.54], "O62": [8.89, 0.64, 4.27], "O63": [9.52, 5.29, 1.0], "O64": [4.83, 7.33, 7.3], "O65": [8.72, 0.54, 9.47], "O66": [9.81, 9.76, 0.74], "O67": [3.24, 9.4, 4.8], "O68": [7.5, 0.5, 1.72], "O69": [6.82, 5.84, 10.0], "O70": [4.52, 6.76, 4.11], "O71": [0.61, 4.18, 2.72], "O72": [6.48, 0.24, 8.48], "O73": [6.27, 4.9, 6.99], "O74": [6.35, -0.06, 4.04], "O75": [3.4, 4.04, 3.31], "O76": [10.36, 2.04, 7.15], "O77": [5.26, 6.37, 12.15], "O78": [8.5, 10.51, 6.46], "O79": [2.94, 0.8, 7.09], "O80": [3.82, 1.87, 9.85], "O81": [7.62, 7.09, 2.31], "O82": [2.41, 2.12, 2.14], "O83": [4.13, 1.72, 4.85], "O84": [1.13, 10.33, 2.92], "O85": [2.72, 6.01, 7.96], "O86": [10.08, 7.45, 6.29], "O87": [6.79, 4.61, 1.56], "O88": [3.88, 4.59, 5.97], "O89": [6.04, 8.53, 10.32], "O90": [5.19, 0.34, 0.63], "O91": [4.09, 0.24, 2.92], "O92": [7.08, 8.35, 5.21], "O93": [0.41, 2.14, 4.32], "O94": [2.04, 8.68, 7.39], "O95": [2.98, 8.29, 2.2], "O96": [10.09, 1.34, 1.84], "O97": [8.33, 3.04, 3.17], "O98": [6.45, 2.78, 9.97], "O99": [4.09, 10.17, 8.88], "O100": [7.21, 8.49, 7.98], "O101": [10.36, 4.52, 8.72], "O102": [8.67, 7.4, 10.3], "O103": [3.35, 7.56, -0.3], "O104": [0.7, 4.76, 6.04], "O105": [5.34, 2.32, 7.24], "O106": [2.33, 3.29, 8.04], "O107": [1.25, 7.65, 9.76], "O108": [4.68, 4.48, 8.83], "O109": [9.48, 2.62, 10.47], "O110": [10.73, 7.66, 2.03], "Li111": [5.95, 1.77, 5.3]}}, "gap_in_hse06_ev": 5.53, "gap_in_r2scan_ev": 4.41, "levels": [{"charges": "+1/0", "above_valence_edge_in_hse06_ev": 5.54, "below_conduction_edge_in_hse06_ev": -0.01, "above_valence_edge_in_r2scan_ev": 4.6, "notes_on_hse06": ["Here it lies above the conduction edge, so charge 0 is at best metastable.", "Here a carrier lies mainly on the film's atoms beyond the defect's first neighbours at charge 0, in a trap that the film has anyway or that the defect made."]}], "states_in_hse06": [{"charge": "+1", "unpaired_electrons": 0, "lowest_of_the_charges_tried_at_fermi_levels": "throughout the gap", "formation_energy_in_r2scan_ev": -3.71, "correction_included_in_hse06_ev": 0.29, "bonds_of_the_added_Li": "O at 1.96, O at 2.02, O at 2.03, O at 2.05 Å", "other_minima": [{"uncorrected_energy_over_this_in_hse06_ev": 0.24, "unpaired_electrons": 0}], "unpaired_electrons_tried_in_either_method": [0], "starts": {"HSE06": 2, "r²SCAN": 8}, "largest_force_ev_per_angstrom": 0.014, "relaxed_positions_of_atoms_that_moved_over_0.15_angstrom": {"O46": [7.98, 3.01, 8.01], "O78": [8.41, 10.67, 6.51], "Li111": [7.24, 1.46, 6.93]}}, {"charge": "0", "unpaired_electrons": 1, "carriers": "some trapped elsewhere in the film", "formation_energy_in_r2scan_ev": 0.89, "bonds_of_the_added_Li": "O at 1.97, O at 2.00, O at 2.02, O at 2.15 Å", "atoms_with_most_spin": [{"atom": "Al17", "spin": 0.28, "from_the_added_atom_angstrom": 3.6, "bonds": "O at 1.75, O at 1.79, O at 1.84, O at 1.88 Å"}, {"atom": "Al37", "spin": 0.17, "from_the_added_atom_angstrom": 3.2, "bonds": "O at 1.84, O at 1.89, O at 1.90, O at 1.91, O at 2.00 Å"}], "unpaired_electrons_tried_in_either_method": [1], "starts": {"HSE06": 3, "r²SCAN": 23}, "largest_force_ev_per_angstrom": 0.02, "relaxed_positions_of_atoms_that_moved_over_0.15_angstrom": {"Al17": [7.27, 4.82, 5.55], "Al40": [4.93, 3.18, 5.76], "O46": [7.96, 3.03, 8.03], "O59": [8.75, 3.73, 5.54], "O73": [6.11, 4.7, 6.9], "O78": [8.42, 10.69, 6.51], "O86": [10.15, 7.57, 6.2], "Li111": [7.29, 1.53, 6.89]}}]}